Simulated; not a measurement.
{"series": "dissociative adsorption, as the site's atoms change (reaction: SiH₂Cl₂(g) → SiH₂Cl* + Cl*; crystal: Si; face: (001)-2×1 with rebonded SB steps; cover of the other sites: H; site: two neighbouring rebonded atoms at a step's foot)", "what_changes": "the site's atoms", "about": "These values are gathered from the members' own records, and the series may have further members that aren't given here. A pair of members is compared in the methods that have both. The methods disagree on it if two put it in opposite orders, each by more than any stated margin, and it's otherwise too close to tell if one is within that margin. Signs are counted likewise. A percentage is null where the mean size is within the margin. Agreement between methods doesn't show that they're right.", "quantities": [{"quantity": "the barrier from the lowest earlier minimum on the surface to the saddle, in eV"}, {"quantity": "the largest rise on the whole way from the reactants to the products, any desorption included, in eV"}, {"quantity": "the saddle's energy from the gas, in eV"}, {"quantity": "the adsorption energy, in eV", "methods_and_checks": ["Plane-wave PAW DFT on slabs in the DFT code, with no zero-point terms. A learned potential proposed the structures, r²SCAN+rVV10 converged them, and any other method is a single point on those. This sort of step missed our check against measurements. Against 3 measured activation energies of hydrides' and HCl's sticking on Si(001) and Ge(001), with zero-point terms added and the lowest of our mechanisms for each, r²SCAN+rVV10 was off by 0.33 eV on average (98% of their mean size), and too low in each. On the same structures the error was 0.26 eV (77%) in HSE06-D3(BJ), 0.21 eV (62%) in rev-vdW-DF2, 0.19 eV (57%) in RPBE. An apparent activation energy of sticking is only a rough measure of the saddle's energy from the gas. RPBE has no dispersion term, so can put a state that dispersion binds, as it does a large adsorbed molecule, far too high. The methods' agreement is therefore also counted without it."], "members": [{"member": "at two neighbouring rebonded atoms at a step's foot (bare Ge and bare Ge)", "r²SCAN+rVV10": -0.42, "HSE06-D3(BJ)": -0.61, "rev-vdW-DF2": -0.61, "RPBE": 0.0}, {"member": "at two neighbouring rebonded atoms at a step's foot (bare Si and bare Ge)", "note": "Its own record lists a doubt.", "r²SCAN+rVV10": -0.44, "HSE06-D3(BJ)": -0.62, "rev-vdW-DF2": -0.66, "RPBE": 0.0}, {"member": "at two neighbouring rebonded atoms at a step's foot (bare Si and bare Si)", "note": "Its own record lists a doubt.", "r²SCAN+rVV10": -0.35, "HSE06-D3(BJ)": -0.52, "rev-vdW-DF2": -0.38, "RPBE": 0.18}], "agreement": {"margin": 0.03, "all methods but RPBE": {"on_each_member's_sign": {"agree": 3, "disagree": 0}, "on_each_pair's_order": {"agree": 2, "disagree": 0, "too_close_to_tell": 1}}, "all methods": {"on_each_member's_sign": {"agree": 0, "disagree": 1, "too_close_to_tell": 2}, "on_each_pair's_order": {"agree": 2, "disagree": 0, "too_close_to_tell": 1}}, "HSE06-D3(BJ) against r²SCAN+rVV10": {"on_each_member's_sign": {"agree": 3, "disagree": 0}, "on_each_pair's_order": {"agree": 2, "disagree": 0, "too_close_to_tell": 1}, "mean_difference": -0.18, "mean_absolute_difference_as_percent_of_the_mean_size": 44.6, "mean_absolute_difference_in_changes_between_members_as_percent_of_their_mean_size": 22.2}, "rev-vdW-DF2 against r²SCAN+rVV10": {"on_each_member's_sign": {"agree": 3, "disagree": 0}, "on_each_pair's_order": {"agree": 2, "disagree": 0, "too_close_to_tell": 1}, "mean_difference": -0.147, "mean_absolute_difference_as_percent_of_the_mean_size": 36.4, "mean_absolute_difference_in_changes_between_members_as_percent_of_their_mean_size": 211.1}, "RPBE against r²SCAN+rVV10": {"on_each_member's_sign": {"agree": 0, "disagree": 1, "too_close_to_tell": 2}, "on_each_pair's_order": {"agree": 2, "disagree": 0, "too_close_to_tell": 1}, "mean_difference": 0.463, "mean_absolute_difference_as_percent_of_the_mean_size": 114.9, "mean_absolute_difference_in_changes_between_members_as_percent_of_their_mean_size": 122.2}}}, {"quantity": "the reaction energy, in eV", "methods_and_checks": ["Plane-wave PAW DFT on slabs in the DFT code, with no zero-point terms. A learned potential proposed the structures, r²SCAN+rVV10 converged them, and any other method is a single point on those. This sort of step missed our check against measurements. Against 3 measured activation energies of hydrides' and HCl's sticking on Si(001) and Ge(001), with zero-point terms added and the lowest of our mechanisms for each, r²SCAN+rVV10 was off by 0.33 eV on average (98% of their mean size), and too low in each. On the same structures the error was 0.26 eV (77%) in HSE06-D3(BJ), 0.21 eV (62%) in rev-vdW-DF2, 0.19 eV (57%) in RPBE. An apparent activation energy of sticking is only a rough measure of the saddle's energy from the gas. RPBE has no dispersion term, so can put a state that dispersion binds, as it does a large adsorbed molecule, far too high. The methods' agreement is therefore also counted without it."], "members": [{"member": "at two neighbouring rebonded atoms at a step's foot (bare Ge and bare Ge)", "r²SCAN+rVV10": -1.87, "HSE06-D3(BJ)": -2.1, "rev-vdW-DF2": -1.8, "RPBE": -1.19}, {"member": "at two neighbouring rebonded atoms at a step's foot (bare Si and bare Ge)", "note": "Its own record lists a doubt.", "r²SCAN+rVV10": -2.34, "HSE06-D3(BJ)": -2.56, "rev-vdW-DF2": -2.3, "RPBE": -1.68}, {"member": "at two neighbouring rebonded atoms at a step's foot (bare Si and bare Si)", "note": "Its own record lists a doubt.", "r²SCAN+rVV10": -2.54, "HSE06-D3(BJ)": -2.75, "rev-vdW-DF2": -2.57, "RPBE": -1.94}], "agreement": {"margin": 0.03, "all methods but RPBE": {"on_each_member's_sign": {"agree": 3, "disagree": 0}, "on_each_pair's_order": {"agree": 3, "disagree": 0}}, "all methods": {"on_each_member's_sign": {"agree": 3, "disagree": 0}, "on_each_pair's_order": {"agree": 3, "disagree": 0}}, "HSE06-D3(BJ) against r²SCAN+rVV10": {"on_each_member's_sign": {"agree": 3, "disagree": 0}, "on_each_pair's_order": {"agree": 3, "disagree": 0}, "mean_difference": -0.22, "mean_absolute_difference_as_percent_of_the_mean_size": 9.8, "mean_absolute_difference_in_changes_between_members_as_percent_of_their_mean_size": 3.0}, "rev-vdW-DF2 against r²SCAN+rVV10": {"on_each_member's_sign": {"agree": 3, "disagree": 0}, "on_each_pair's_order": {"agree": 3, "disagree": 0}, "mean_difference": 0.0267, "mean_absolute_difference_as_percent_of_the_mean_size": 2.1, "mean_absolute_difference_in_changes_between_members_as_percent_of_their_mean_size": 14.9}, "RPBE against r²SCAN+rVV10": {"on_each_member's_sign": {"agree": 3, "disagree": 0}, "on_each_pair's_order": {"agree": 3, "disagree": 0}, "mean_difference": 0.647, "mean_absolute_difference_as_percent_of_the_mean_size": 28.7, "mean_absolute_difference_in_changes_between_members_as_percent_of_their_mean_size": 11.9}}}]}